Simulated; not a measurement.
{"series": "Selective deposition: a molecule's loss from a layer of Hacac [acetylacetone (enol)] on amorphous TiO₂ with 4.1 OH per nm², by each co-reactant", "what_changes": "the co-reactant", "about": "These values are gathered from the members' own records, and the series may have further members that aren't given here. A pair of members is compared in the methods that have both. The methods disagree on it if two put it in opposite orders, each by more than any stated margin, and it's otherwise too close to tell if one is within that margin. Signs are counted likewise. A percentage is null where the mean size is within the margin. Agreement between methods doesn't show that they're right.", "quantities": [{"quantity": "the energy of the fastest reaction's top, from the reactants, in eV", "methods_and_checks": ["Each member is the first loss from one small, full layer, of a molecule from its better-held half (or of the nearest pairs, for a disulfide). A molecule's going back as it came is left out of the losses by heat. Which sorts were searched depends on what lies near those molecules, such as a proton of the face's, so a difference between members may be their packings' doing. A lower path, or another reaction altogether, may exist. Plane-wave PAW DFT on slabs in the DFT code. Learned potentials proposed the structures, r²SCAN+rVV10 converged them, and any other method is a single point on those. Energies have no zero-point terms. The fastest of the searched reactions is taken for each member, by transition-state theory at 250 °C and 10 Pa, so its sort can change along the series. No rate can exceed the gas's collisions with a site. A star marks what is bound to the surface, and an amorphous face is one small patch, whose sites may not be typical. A product can fall back until its by-product leaves, or until a further step uses it up, which is assumed to take a second. An H atom that splits off an arriving molecule on a metal is assumed not to return. This method's transition states missed our check against measurements: r²SCAN+rVV10 put 18 of 19, mostly of small molecules on silicon and metals, lower against the gas than experiments do, and was off by 0.38 eV on average (76% of their mean size, or 3.7 decades in a rate at 250 °C), and rev-vdW-DF2 by 0.30 eV (59%). A second check judged r²SCAN+rVV10's mean errors by pass marks that we fixed beforehand. Its measurements are mostly of small molecules, and its desorptions mostly of weakly bound ones, near 200 K. The 55 free-energy barriers to desorption from metals were 22% off, mostly too high, which passes, but is no better than guessing one value for all (rev-vdW-DF2 was 30% off, mostly too low, and misses). Without Au and Ag r²SCAN+rVV10's error is 32%, which would miss. The 31 on bare oxides and graphite were 18% off, which passes (rev-vdW-DF2 was 29% off, and misses). The 20 prefactors of desorption were 1.5 decades off, mostly too high, which only just passes, but is no better than guessing one value for all. The 16 free-energy barriers to a first reaction on metals were 26% off, mostly too low, which misses (rev-vdW-DF2 was 26% off, mostly too low, and misses). The 14 free-energy barriers to a layer's decomposition on metals were 51% off, mostly too high, which misses, and is no better than guessing one value for all (rev-vdW-DF2 was 50% off, and misses). The worst was four times too high, in a perfect layer that left its fragments no free site, and 3 more layers gave no value. The 10 chances that a precursor reacts at a collision were 4.2 decades off, too high in 8, which misses, and is no better than guessing one value for all (rev-vdW-DF2 was 4.0 decades off, too high in 8, and misses). About half of those references are our estimates from the dose that saturates a face, whereas the calculation is for its best site. The 12 chances that H₂ or CH₄ reacts at a collision with a metal were 1.6 decades off, too high in 12, which passes (rev-vdW-DF2 was 1.0 decades off, too high in 10, and passes). The 43 full layers' densities were 27% off, which misses. On metals the outcome was right for 42 of 43 molecules that react on heating, and 18 of 27 that leave whole, which misses. Another 5 of its slowest cases hadn't ended. No rate was checked for a precursor of Mo, Ru or Hf, on a native oxide, or for any precursor on a layer. These are calculated steps on ideal slabs, and no forecast of whether or where a film grows, even where the methods agree. A rule that we built on such steps called 22 of 50 published cases of selective deposition rightly (44%), where always saying “no selectivity” gets 25."], "members": [{"member": "H₂ [hydrogen]", "note": "C₅H₇O₂* + H₂ → Hacac + H*. In r²SCAN+rVV10 its products lie 0.78 eV above that top, which can matter more to its rate. The layer is crowded, in that its weakest molecule gains 1.0 eV less than a lone one in r²SCAN+rVV10. Any one molecule's loss can relieve that, so a fast loss may only thin the layer.", "r²SCAN+rVV10": 1.5, "rev-vdW-DF2": 1.44, "optB88-vdW": 1.48, "HSE06-D3(BJ)": 1.43, "ωB97M-V": 1.68}, {"member": "H₂O [water]", "note": "C₅H₇O₂* + H₂O → Hacac + OH*. In r²SCAN+rVV10 its products lie 0.81 eV above that top, which can matter more to its rate. The layer is crowded, in that its weakest molecule gains 1.0 eV less than a lone one in r²SCAN+rVV10. Any one molecule's loss can relieve that, so a fast loss may only thin the layer. ", "r²SCAN+rVV10": 0.01, "rev-vdW-DF2": 0.06, "optB88-vdW": -0.02, "HSE06-D3(BJ)": 0.05, "ωB97M-V": 0.06}], "agreement": {"margin": 0.03, "all methods": {"on_each_member's_sign": {"agree": 1, "disagree": 0, "too_close_to_tell": 1}, "on_each_pair's_order": {"agree": 1, "disagree": 0}}, "rev-vdW-DF2 against r²SCAN+rVV10": {"on_each_member's_sign": {"agree": 1, "disagree": 0, "too_close_to_tell": 1}, "on_each_pair's_order": {"agree": 1, "disagree": 0}, "mean_difference": -0.005, "mean_absolute_difference_as_percent_of_the_mean_size": 7.3, "mean_absolute_difference_in_changes_between_members_as_percent_of_their_mean_size": 7.4}, "optB88-vdW against r²SCAN+rVV10": {"on_each_member's_sign": {"agree": 1, "disagree": 0, "too_close_to_tell": 1}, "on_each_pair's_order": {"agree": 1, "disagree": 0}, "mean_difference": -0.025, "mean_absolute_difference_as_percent_of_the_mean_size": 3.3, "mean_absolute_difference_in_changes_between_members_as_percent_of_their_mean_size": 0.7}, "HSE06-D3(BJ) against r²SCAN+rVV10": {"on_each_member's_sign": {"agree": 1, "disagree": 0, "too_close_to_tell": 1}, "on_each_pair's_order": {"agree": 1, "disagree": 0}, "mean_difference": -0.015, "mean_absolute_difference_as_percent_of_the_mean_size": 7.3, "mean_absolute_difference_in_changes_between_members_as_percent_of_their_mean_size": 7.4}, "ωB97M-V against r²SCAN+rVV10": {"on_each_member's_sign": {"agree": 1, "disagree": 0, "too_close_to_tell": 1}, "on_each_pair's_order": {"agree": 1, "disagree": 0}, "mean_difference": 0.115, "mean_absolute_difference_as_percent_of_the_mean_size": 15.2, "mean_absolute_difference_in_changes_between_members_as_percent_of_their_mean_size": 8.7}}}, {"quantity": "the fastest reaction's barrier from the bound molecule, in eV", "methods_and_checks": ["Each member is the first loss from one small, full layer, of a molecule from its better-held half (or of the nearest pairs, for a disulfide). A molecule's going back as it came is left out of the losses by heat. Which sorts were searched depends on what lies near those molecules, such as a proton of the face's, so a difference between members may be their packings' doing. A lower path, or another reaction altogether, may exist. Plane-wave PAW DFT on slabs in the DFT code. Learned potentials proposed the structures, r²SCAN+rVV10 converged them, and any other method is a single point on those. Energies have no zero-point terms. The fastest of the searched reactions is taken for each member, by transition-state theory at 250 °C and 10 Pa, so its sort can change along the series. No rate can exceed the gas's collisions with a site. A star marks what is bound to the surface, and an amorphous face is one small patch, whose sites may not be typical. A product can fall back until its by-product leaves, or until a further step uses it up, which is assumed to take a second. An H atom that splits off an arriving molecule on a metal is assumed not to return. This method's transition states missed our check against measurements: r²SCAN+rVV10 put 18 of 19, mostly of small molecules on silicon and metals, lower against the gas than experiments do, and was off by 0.38 eV on average (76% of their mean size, or 3.7 decades in a rate at 250 °C), and rev-vdW-DF2 by 0.30 eV (59%). A second check judged r²SCAN+rVV10's mean errors by pass marks that we fixed beforehand. Its measurements are mostly of small molecules, and its desorptions mostly of weakly bound ones, near 200 K. The 55 free-energy barriers to desorption from metals were 22% off, mostly too high, which passes, but is no better than guessing one value for all (rev-vdW-DF2 was 30% off, mostly too low, and misses). Without Au and Ag r²SCAN+rVV10's error is 32%, which would miss. The 31 on bare oxides and graphite were 18% off, which passes (rev-vdW-DF2 was 29% off, and misses). The 20 prefactors of desorption were 1.5 decades off, mostly too high, which only just passes, but is no better than guessing one value for all. The 16 free-energy barriers to a first reaction on metals were 26% off, mostly too low, which misses (rev-vdW-DF2 was 26% off, mostly too low, and misses). The 14 free-energy barriers to a layer's decomposition on metals were 51% off, mostly too high, which misses, and is no better than guessing one value for all (rev-vdW-DF2 was 50% off, and misses). The worst was four times too high, in a perfect layer that left its fragments no free site, and 3 more layers gave no value. The 10 chances that a precursor reacts at a collision were 4.2 decades off, too high in 8, which misses, and is no better than guessing one value for all (rev-vdW-DF2 was 4.0 decades off, too high in 8, and misses). About half of those references are our estimates from the dose that saturates a face, whereas the calculation is for its best site. The 12 chances that H₂ or CH₄ reacts at a collision with a metal were 1.6 decades off, too high in 12, which passes (rev-vdW-DF2 was 1.0 decades off, too high in 10, and passes). The 43 full layers' densities were 27% off, which misses. On metals the outcome was right for 42 of 43 molecules that react on heating, and 18 of 27 that leave whole, which misses. Another 5 of its slowest cases hadn't ended. No rate was checked for a precursor of Mo, Ru or Hf, on a native oxide, or for any precursor on a layer. These are calculated steps on ideal slabs, and no forecast of whether or where a film grows, even where the methods agree. A rule that we built on such steps called 22 of 50 published cases of selective deposition rightly (44%), where always saying “no selectivity” gets 25."], "members": [{"member": "H₂ [hydrogen]", "note": "C₅H₇O₂* + H₂ → Hacac + H*. In r²SCAN+rVV10 its products lie 0.78 eV above that top, which can matter more to its rate. The layer is crowded, in that its weakest molecule gains 1.0 eV less than a lone one in r²SCAN+rVV10. Any one molecule's loss can relieve that, so a fast loss may only thin the layer.", "r²SCAN+rVV10": 1.64, "rev-vdW-DF2": 1.56, "optB88-vdW": 1.65, "HSE06-D3(BJ)": 1.58, "ωB97M-V": 1.84}, {"member": "H₂O [water]", "note": "C₅H₇O₂* + H₂O → Hacac + OH*. In r²SCAN+rVV10 its products lie 0.81 eV above that top, which can matter more to its rate. The layer is crowded, in that its weakest molecule gains 1.0 eV less than a lone one in r²SCAN+rVV10. Any one molecule's loss can relieve that, so a fast loss may only thin the layer. ", "rev-vdW-DF2": 0.7, "HSE06-D3(BJ)": 0.7, "ωB97M-V": 0.67}]}, {"quantity": "the fastest reaction's effective free-energy barrier G at 250 °C and 10 Pa, in eV, such that its rate for a site is (kT/h) exp(−G/kT)", "methods_and_checks": ["Each member is the first loss from one small, full layer, of a molecule from its better-held half (or of the nearest pairs, for a disulfide). A molecule's going back as it came is left out of the losses by heat. Which sorts were searched depends on what lies near those molecules, such as a proton of the face's, so a difference between members may be their packings' doing. A lower path, or another reaction altogether, may exist. Plane-wave PAW DFT on slabs in the DFT code. Learned potentials proposed the structures, r²SCAN+rVV10 converged them, and any other method is a single point on those. Energies have no zero-point terms. The fastest of the searched reactions is taken for each member, by transition-state theory at 250 °C and 10 Pa, so its sort can change along the series. No rate can exceed the gas's collisions with a site. A star marks what is bound to the surface, and an amorphous face is one small patch, whose sites may not be typical. A product can fall back until its by-product leaves, or until a further step uses it up, which is assumed to take a second. An H atom that splits off an arriving molecule on a metal is assumed not to return. This method's transition states missed our check against measurements: r²SCAN+rVV10 put 18 of 19, mostly of small molecules on silicon and metals, lower against the gas than experiments do, and was off by 0.38 eV on average (76% of their mean size, or 3.7 decades in a rate at 250 °C), and rev-vdW-DF2 by 0.30 eV (59%). A second check judged r²SCAN+rVV10's mean errors by pass marks that we fixed beforehand. Its measurements are mostly of small molecules, and its desorptions mostly of weakly bound ones, near 200 K. The 55 free-energy barriers to desorption from metals were 22% off, mostly too high, which passes, but is no better than guessing one value for all (rev-vdW-DF2 was 30% off, mostly too low, and misses). Without Au and Ag r²SCAN+rVV10's error is 32%, which would miss. The 31 on bare oxides and graphite were 18% off, which passes (rev-vdW-DF2 was 29% off, and misses). The 20 prefactors of desorption were 1.5 decades off, mostly too high, which only just passes, but is no better than guessing one value for all. The 16 free-energy barriers to a first reaction on metals were 26% off, mostly too low, which misses (rev-vdW-DF2 was 26% off, mostly too low, and misses). The 14 free-energy barriers to a layer's decomposition on metals were 51% off, mostly too high, which misses, and is no better than guessing one value for all (rev-vdW-DF2 was 50% off, and misses). The worst was four times too high, in a perfect layer that left its fragments no free site, and 3 more layers gave no value. The 10 chances that a precursor reacts at a collision were 4.2 decades off, too high in 8, which misses, and is no better than guessing one value for all (rev-vdW-DF2 was 4.0 decades off, too high in 8, and misses). About half of those references are our estimates from the dose that saturates a face, whereas the calculation is for its best site. The 12 chances that H₂ or CH₄ reacts at a collision with a metal were 1.6 decades off, too high in 12, which passes (rev-vdW-DF2 was 1.0 decades off, too high in 10, and passes). The 43 full layers' densities were 27% off, which misses. On metals the outcome was right for 42 of 43 molecules that react on heating, and 18 of 27 that leave whole, which misses. Another 5 of its slowest cases hadn't ended. No rate was checked for a precursor of Mo, Ru or Hf, on a native oxide, or for any precursor on a layer. These are calculated steps on ideal slabs, and no forecast of whether or where a film grows, even where the methods agree. A rule that we built on such steps called 22 of 50 published cases of selective deposition rightly (44%), where always saying “no selectivity” gets 25."], "members": [{"member": "H₂ [hydrogen]", "note": "C₅H₇O₂* + H₂ → Hacac + H*. In r²SCAN+rVV10 its products lie 0.78 eV above that top, which can matter more to its rate. In r²SCAN+rVV10 that rate is 10^-14.1 s⁻¹. The layer is crowded, in that its weakest molecule gains 1.0 eV less than a lone one in r²SCAN+rVV10. Any one molecule's loss can relieve that, so a fast loss may only thin the layer.", "r²SCAN+rVV10": 2.82, "rev-vdW-DF2": 2.64, "optB88-vdW": 2.9, "HSE06-D3(BJ)": 2.65, "ωB97M-V": 2.77}, {"member": "H₂O [water]", "note": "C₅H₇O₂* + H₂O → Hacac + OH*. In r²SCAN+rVV10 its products lie 0.81 eV above that top, which can matter more to its rate. In r²SCAN+rVV10 that rate is 10^-0.6 s⁻¹. The layer is crowded, in that its weakest molecule gains 1.0 eV less than a lone one in r²SCAN+rVV10. Any one molecule's loss can relieve that, so a fast loss may only thin the layer. ", "r²SCAN+rVV10": 1.41, "rev-vdW-DF2": 1.4, "optB88-vdW": 1.47, "HSE06-D3(BJ)": 1.45, "ωB97M-V": 1.48}], "agreement": {"margin": 0.05, "all methods": {"on_each_member's_sign": {"agree": 2, "disagree": 0}, "on_each_pair's_order": {"agree": 1, "disagree": 0}}, "rev-vdW-DF2 against r²SCAN+rVV10": {"on_each_member's_sign": {"agree": 2, "disagree": 0}, "on_each_pair's_order": {"agree": 1, "disagree": 0}, "mean_difference": -0.095, "mean_absolute_difference_as_percent_of_the_mean_size": 4.5, "mean_absolute_difference_in_changes_between_members_as_percent_of_their_mean_size": 12.1}, "optB88-vdW against r²SCAN+rVV10": {"on_each_member's_sign": {"agree": 2, "disagree": 0}, "on_each_pair's_order": {"agree": 1, "disagree": 0}, "mean_difference": 0.07, "mean_absolute_difference_as_percent_of_the_mean_size": 3.3, "mean_absolute_difference_in_changes_between_members_as_percent_of_their_mean_size": 1.4}, "HSE06-D3(BJ) against r²SCAN+rVV10": {"on_each_member's_sign": {"agree": 2, "disagree": 0}, "on_each_pair's_order": {"agree": 1, "disagree": 0}, "mean_difference": -0.065, "mean_absolute_difference_as_percent_of_the_mean_size": 5.0, "mean_absolute_difference_in_changes_between_members_as_percent_of_their_mean_size": 14.9}, "ωB97M-V against r²SCAN+rVV10": {"on_each_member's_sign": {"agree": 2, "disagree": 0}, "on_each_pair's_order": {"agree": 1, "disagree": 0}, "mean_difference": 0.01, "mean_absolute_difference_as_percent_of_the_mean_size": 2.8, "mean_absolute_difference_in_changes_between_members_as_percent_of_their_mean_size": 8.5}}}]}